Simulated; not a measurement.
{"formula": "BaAuAl2", "space_group": "R3m", "property": "optical response and colour of a metal", "method": {"name": "r²SCAN", "program": "dft", "known_error": "In our tests on 21 metals, its reflectance near 633 nm missed the measured one by 4 percentage points in the median, but by 19 to 28 in copper, TiN and AuAl₂, and in an earlier test by 38 in VN."}, "notes": ["The spectrum is that of independent particles, without local fields or spin–orbit coupling. The free electrons' damping isn't calculated, but taken as 0.1 eV. The transitions between bands are smeared by 0.1 eV, and their lifetimes, which would smooth peaks and dips, are left out.", "A reflectance is a flat surface's at normal incidence, and the colour is that of its mirror reflection in daylight. They and ε are means over polarisations. The film is free-standing and has that mean ε, and the sunlight is AM1.5G. The sphere is far smaller than the wavelength, and a value for a range is a mean over photon energy. The dip is the lowest clear local minimum from 390 to 750 nm, and its place is only rough.", "r²SCAN puts the filled d bands of Au too high, so any transitions from them begin too low, in a true metal by some tenths of an eV.", "The lowest plasmon is taken as the first energy at which ε₁ rises through zero with an ε₂ under 2, or under 5 if that zero is sharp. The strongest peak of energy loss can lie far higher. Over 8 eV ε₁ often grazes zero, so the plasmon can be many eV wide, and another zero could have counted. Its energy hasn't been tested against measurement."], "structure": {"cell": {"a": 4.443, "c": 18.683}, "sites": [["Ba", "3a", 0, 0, 0], ["Au", "3a", 0, 0, 0.183], ["Al", "3a", 0, 0, 0.5296], ["Al", "3a", 0, 0, 0.8013]], "relaxed_in": "r²SCAN", "starting_structure": "a calculated one from the Alexandria database"}, "values": {"unscreened_plasma_energy_of_free_electrons_eV": 4.04, "least_unscreened_plasma_energy_over_polarisations_eV": 3.12, "polarisation_of_plasmon_and_onset": "across c", "lowest_plasmon_eV": 9.42, "interband_onset_eV": null, "reflectance_percent": {"450 nm": 43, "550 nm": 41, "633 nm": 40, "650 nm": 42}, "permittivity_at_633_nm": {"ε1": -0.43, "ε2": 8.7}, "dip_in_reflectance": {"wavelength_nm": 410, "reflectance_percent": 36}, "interband_ε2": {"0.5 eV": 28, "0.75 eV": 29, "1 eV": 32, "1.25 eV": 30, "1.5 eV": 12, "2 eV": 8.7, "3 eV": 7.6, "5 eV": 4.9}, "plasmonic_quality_−ε1/ε2_at_633_nm": 0.05, "colour_CIELAB": {"L*": 70, "a*": -2, "b*": -2, "C*": 3}, "sunlight_absorbed_by_an_opaque_piece_percent": 47, "daylight_through_a_10_nm_film_percent": 39, "width_of_hyperbolic_range_eV": 0.0, "absorption_of_a_small_sphere_in_water_um2_per_um3": {"400 to 700 nm": 22, "700 to 1350 nm": 8.5}, "mean_interband_ε2_from_800_to_2500_nm": 27}, "ground_state": {"method": "r²SCAN", "program": "dft", "energy_above_hull_meV_per_atom": 67, "magnetic_order": "none"}, "notes_on_the_results": {"notes": ["The free electrons' plasma energy is 4.04 eV (4.4 across c and 3.1 along c). The plasmon is given for light polarised across c, where the crystal conducts best. That polarisation's ε₁ first rises through zero at 2.10 eV, but with an ε₂ of 11 that is too damped to count as a plasmon. The lowest zero that is sharp, or has little loss, is the plasmon at 9.42 eV.", "Up to 8 eV, the mean ε₂ of the transitions between bands has local peaks of 32 at 1.0 eV, 12 at 2.4 eV and 11 at 3.5 eV. For light polarised across c, the ε₂ of the transitions between bands is already over 1 at 0.3 eV, the lowest energy that is looked at, so no onset is given. A clear window, in which it stays under 1 just above the plasmon, is looked for only where the plasmon lies under 5 eV.", "At 633 nm, by axis, ε is −2.2 + 10i across c and 3.1 + 5.5i along c. Depending on the polarisation, it reflects 48% across c and 26% along c, a contrast of 22 points.", "The absorption of a small sphere of it in water has no strong, clear peak between 0.5 and 5 eV, but rises to 106 μm² per μm³ by 5 eV. The sphere's plasmon needs ε₁ near −3.5 and a small ε₂.", "From 3.34 eV to 4.37 eV, ε₁ is negative for one polarisation and positive for another, and that is the widest of several such stretches. But to count as hyperbolic it has to be larger in size than ε₂ in both, and no such range is 0.05 eV wide. Within that stretch it comes nearest at 3.91 eV, where ε is −3.8 + 7.2i across c and 3.7 + 7.2i along c.", "The remaining notes are on the crystal's structure and ground state.", "Another structure of this formula, one from Alexandria in space group Cmcm, lies 67 meV per atom below the crystal."]}, "run_times": {"this_property": ["r²SCAN single point with independent-particle optics (4 atoms, 675 k-points, 53 bands, k·p interpolation between the k-points): 49 s on 4 vCPUs (Intel Xeon)."]}}